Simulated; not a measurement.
{"material": "amorphous SiO₂/largely crystalline HfO₂ with an oxide layer of Al, at 10.9×10¹⁴ cations/cm²", "family": "thinner and thicker dipole layers between amorphous silica and largely crystalline hafnia", "design": {"dopant": "Al", "codopant": null, "share": 50, "cations": 12}, "added_cations_1e14_per_cm2": {"Al": 10.88}, "method": "Learned potentials made this structure. NEP89 quenched the two films, and PET-MAD relaxed them, and then, with every mass set to 25 u, melted the middle of the stack at 5000 K, held it at 3200 K for 4.5 ps, cooled it to 1400 K in 9 ps and then to 100 K, and relaxed it. r²SCAN at 500 eV (PAW, Γ point, dipole correction) then relaxed it for up to 12 steps, towards 0.12 eV/Å. Atoms tagged 0 stayed where the potentials put them, and those tagged 2 moved as one body. The undoped stacks' and crystalline oxides' values were calculated beforehand in the DFT code, with the same PAW files. A threshold shift is the vacuum step of a blank, which is the same stack with a layer of HfO₂, less this stack's. The blank's layer has as many cations as this one. What HSE06 adds to the blank is taken from a blank with eight. No cell was tested for whether bonds still join the silica to the hafnia.", "check_against_measurements": "At this dose the method failed its check. With La, Al and Y, mean shifts from the blank were 0.37 V off, where predicting no shift gives 0.29, though the three came out in the measured order. From the stack with no layer, which wasn't the check's zero, they were 0.20 V off. The measured values were interpolated or scaled from other doses, and the other elements and quantities are unchecked at this one. Measured with Al alone, in other stacks: +40 mV for each 10¹⁴/cm² (Suarez-Segovia et al., IEEE Electron Device Letters), and +0.12 V for 0.56 nm of its oxide (Zheng et al., IEEE Transactions on Electron Devices, 2022).", "limits": "There is no silicon channel, gate metal or fixed charge, and the layer was put at the interface by hand. The potentials have no explicit long-range electrostatics. PET-MAD's energies favour large dipoles more than r²SCAN's do, so it probably exaggerates differences between layers. The slab's free faces can set its gap. The melt's height is fixed by an assumed volume for each oxide, which the added thickness mostly repeats.", "note": "This is one small glass. Its step scatters from glass to glass by 0.6 to 1.2 V, depending on the layer, so only the mean of many is a prediction. A state's shares are as the DFT code divides it among the atoms, and another division would give other shares.", "zero_of_the_shifts": "The blank only adds HfO₂ to HfO₂, which should shift nothing, yet its vacuum step lies 0.41 ± 0.05 V from that of the stack with no layer, for an unknown cause. So the zero of these shifts is unsure by about that much, and those from the blank were mostly more negative than the measured ones.", "threshold_shift_of_all_cells_V": {"mean": 0.295, "standard_error": 0.088, "cells": 125, "mean_from_the_stack_with_no_layer": 0.718}, "r2SCAN": {"vacuum_step_hafnia_less_silica_eV": -1.275, "slab_gap_eV": 4.203, "highest_filled_state_shares": {"Si": 0.0, "O": 0.96, "Hf": 0.04, "Al": 0.0}, "lowest_empty_state_shares": {"Si": 0.0, "O": 0.4, "Hf": 0.6, "Al": 0.0}, "threshold_shift_V": -0.654, "largest_force_left_eV_per_angstrom": 0.118, "dopants": {"Al": {"effective_coordination_number": 4.29, "oxygen_bond_angstrom": 1.807, "share_of_its_oxygens_on_Si": 0.36, "share_of_its_oxygens_on_Hf": 0.52}}, "Si_O_Si_bridges": 40, "oxygens_on_one_Si": 16, "O_O_bonds": 0}, "structure_from_the_learned_potentials": {"cell_angstrom": [10.5, 10.5, 30.0], "elements": "Si Si O O Si O O Si O Si Si Si O O O O Si Si O O O O Si O O O O O Si O Si O O O O O Si O Si O Si O O O O O O O O O Si O Si Si Si Si O Si O O O O O Si Si O O O O O O Si O Hf O Hf O O O O O O O O O Hf O Hf Hf O O O O O O Hf Hf O Hf Hf O O O O O O Hf Hf O Hf Hf Hf O O Hf O Hf O O Hf O Hf O O Hf Hf O Hf O O O O O O Hf O O O O Hf O Hf O O Al Al O O O O Al Al O O Al Al Al Al O Al O Al O O Al O O O O O O Al O O", "tags": "011000010001101000101101010110100101011010111000000101110001111011010101222121111121211212211212111121122221112122212222222212112221112211221111111111111111111111111111111111", "positions_angstrom": [[4.136, 7.156, 6.58], [7.419, 0.284, 11.801], [8.132, 0.549, 13.227], [8.192, 3.64, 8.899], [0.783, 10.255, 6.232], [3.46, 0.611, 9.264], [5.888, 6.121, 8.799], [2.176, 6.343, 11.461], [10.328, 5.417, 8.177], [1.398, 2.364, 6.726], [1.23, 7.497, 6.151], [5.99, 7.009, 13.742], [8.239, 9.558, 11.064], [1.045, 3.868, 6.302], [3.067, 2.79, 10.62], [9.166, 0.664, 9.097], [3.33, 0.616, 7.657], [4.938, 7.411, 9.196], [4.678, 7.944, 13.557], [4.761, 0.127, 7.118], [6.9, 3.528, 13.606], [9.598, 7.632, 12.534], [5.347, 4.935, 7.777], [3.011, 0.238, 11.796], [4.253, 4.158, 8.686], [2.339, 7.897, 12.032], [7.31, 9.97, 7.333], [1.237, 6.322, 10.154], [9.517, 8.602, 11.215], [4.71, 5.647, 6.461], [8.304, 3.046, 10.43], [0.608, 2.029, 8.107], [0.932, 1.259, 5.597], [1.149, 0.904, 10.324], [3.703, 7.352, 8.139], [3.37, 5.345, 11.028], [5.804, 9.42, 7.402], [5.408, 3.752, 11.214], [1.876, 5.13, 14.253], [8.168, 1.87, 6.952], [10.444, 1.593, 9.506], [9.794, 10.191, 6.829], [5.875, 10.268, 11.887], [7.491, 1.698, 10.914], [2.126, 6.192, 15.553], [0.265, 6.257, 5.708], [1.03, 7.616, 7.781], [5.348, 8.243, 6.334], [2.071, 10.156, 7.251], [5.714, 8.797, 8.905], [7.937, 3.423, 7.325], [9.896, 2.728, 10.496], [8.584, 0.428, 7.576], [2.729, 1.241, 10.526], [4.059, 4.046, 10.357], [7.153, 5.878, 16.126], [6.418, 3.913, 7.148], [10.377, 4.962, 6.615], [2.784, 7.264, 5.724], [4.536, 7.635, 10.71], [0.304, 9.5, 11.801], [7.915, 4.28, 11.386], [6.094, 5.859, 12.578], [0.256, 6.779, 8.946], [6.806, 3.052, 15.161], [7.255, 7.961, 13.663], [2.973, 2.084, 7.027], [9.735, 7.795, 9.779], [0.846, 8.879, 5.381], [0.697, 4.123, 14.66], [8.918, 4.305, 6.37], [6.538, 4.363, 12.242], [3.44, 0.277, 24.555], [10.06, 7.275, 23.091], [5.926, 2.026, 22.791], [3.59, 5.496, 20.353], [5.923, 5.525, 22.798], [5.788, 5.552, 19.867], [4.263, 3.707, 20.977], [7.102, 7.563, 20.398], [1.521, 8.44, 19.598], [0.992, 9.071, 16.771], [0.674, 9.023, 22.799], [9.343, 5.639, 19.358], [0.672, 5.526, 22.804], [8.495, 9.014, 20.472], [10.003, 3.455, 21.01], [2.147, 2.026, 24.183], [4.314, 9.055, 12.022], [8.688, 3.774, 24.56], [8.649, 2.031, 22.596], [7.273, 0.245, 20.654], [9.87, 0.181, 20.532], [3.402, 2.032, 22.599], [9.322, 0.316, 17.657], [10.059, 3.775, 23.088], [2.628, 2.491, 17.579], [5.887, 6.189, 15.14], [0.283, 4.172, 19.29], [8.442, 2.084, 20.406], [5.924, 9.024, 22.796], [9.571, 8.51, 18.673], [4.247, 7.336, 20.925], [3.4, 9.023, 22.602], [3.438, 3.775, 24.558], [8.646, 5.524, 22.603], [2.146, 5.524, 24.188], [3.208, 9.113, 20.465], [1.574, 9.77, 14.034], [0.592, 10.138, 18.814], [2.145, 9.024, 24.186], [5.635, 7.301, 18.898], [8.688, 0.278, 24.55], [8.687, 7.275, 24.561], [7.395, 9.024, 24.184], [9.87, 7.514, 21.007], [10.063, 0.276, 23.083], [6.247, 3.774, 24.609], [3.397, 5.524, 22.601], [7.396, 2.026, 24.18], [3.437, 7.274, 24.556], [4.812, 0.276, 23.085], [6.249, 0.277, 24.609], [0.997, 3.774, 24.615], [7.73, 5.52, 20.596], [7.394, 5.524, 24.186], [7.024, 9.293, 18.303], [3.357, 1.924, 20.534], [1.0, 0.276, 24.609], [0.997, 7.277, 24.619], [6.246, 7.276, 24.612], [7.239, 4.234, 16.195], [7.317, 3.614, 20.765], [2.087, 0.308, 20.158], [4.809, 3.775, 23.084], [8.649, 9.021, 22.601], [2.485, 2.046, 15.417], [0.927, 6.545, 17.749], [0.675, 2.027, 22.796], [4.809, 7.273, 23.085], [1.547, 0.807, 17.408], [5.864, 0.291, 19.186], [1.984, 2.907, 19.539], [1.309, 4.041, 17.499], [1.316, 0.261, 12.536], [0.961, 2.437, 14.446], [9.434, 2.765, 18.616], [4.6, 0.261, 20.953], [4.526, 9.114, 18.944], [3.646, 4.07, 16.733], [8.827, 7.754, 14.383], [0.886, 7.404, 16.23], [7.905, 1.868, 15.72], [1.433, 5.864, 12.852], [0.859, 8.204, 13.15], [8.758, 0.502, 14.821], [2.472, 5.464, 17.25], [8.474, 1.854, 17.478], [0.127, 7.656, 14.679], [0.29, 7.043, 19.436], [8.524, 6.503, 15.594], [8.536, 9.257, 17.35], [7.109, 1.731, 18.562], [10.418, 1.105, 15.156], [3.831, 3.272, 15.16], [6.799, 6.579, 17.525], [1.093, 1.897, 12.844], [8.624, 9.349, 15.55], [4.241, 1.654, 18.702], [3.706, 6.208, 18.413], [1.543, 5.647, 20.096], [1.228, 10.49, 15.744], [3.277, 4.378, 13.964], [5.34, 2.452, 15.31]]}, "structure_after_r2SCAN": {"cell_angstrom": [10.5, 10.5, 30.0], "elements": "Si Si O O Si O O Si O Si Si Si O O O O Si Si O O O O Si O O O O O Si O Si O O O O O Si O Si O Si O O O O O O O O O Si O Si Si Si Si O Si O O O O O Si Si O O O O O O Si O Hf O Hf O O O O O O O O O Hf O Hf Hf O O O O O O Hf Hf O Hf Hf O O O O O O Hf Hf O Hf Hf Hf O O Hf O Hf O O Hf O Hf O O Hf Hf O Hf O O O O O O Hf O O O O Hf O Hf O O Al Al O O O O Al Al O O Al Al Al Al O Al O Al O O Al O O O O O O Al O O", "tags": "011000010001101000101101010110100101011010111000000101110001111011010101222121111121211212211212111121122221112122212222222212112221112211221111111111111111111111111111111111", "positions_angstrom": [[4.136, 7.156, 6.58], [7.292, 0.178, 11.659], [8.002, 0.347, 13.09], [8.192, 3.64, 8.899], [0.783, 10.255, 6.232], [3.46, 0.611, 9.264], [5.888, 6.121, 8.799], [2.101, 6.2, 11.462], [10.328, 5.417, 8.177], [1.398, 2.364, 6.726], [1.23, 7.497, 6.151], [5.778, 6.773, 13.656], [8.088, 9.454, 10.9], [1.045, 3.868, 6.302], [2.904, 2.762, 10.564], [9.166, 0.664, 9.097], [3.33, 0.616, 7.657], [4.938, 7.411, 9.196], [4.551, 7.834, 13.537], [4.761, 0.127, 7.118], [6.696, 3.202, 13.479], [9.437, 7.534, 12.405], [5.347, 4.935, 7.777], [2.896, 0.18, 11.796], [4.253, 4.158, 8.686], [2.227, 7.72, 12.105], [7.31, 9.97, 7.333], [1.225, 6.312, 10.129], [9.367, 8.508, 11.091], [4.71, 5.647, 6.461], [8.258, 2.99, 10.41], [0.608, 2.029, 8.107], [0.932, 1.259, 5.597], [1.1, 0.822, 10.283], [3.703, 7.352, 8.139], [3.345, 5.28, 11.006], [5.804, 9.42, 7.402], [5.304, 3.517, 11.111], [1.636, 4.806, 14.105], [8.168, 1.87, 6.952], [10.429, 1.594, 9.496], [9.794, 10.191, 6.829], [5.74, 10.192, 11.794], [7.431, 1.615, 10.825], [1.91, 5.859, 15.4], [0.265, 6.257, 5.708], [1.03, 7.616, 7.781], [5.348, 8.243, 6.334], [2.071, 10.156, 7.251], [5.714, 8.797, 8.905], [7.937, 3.423, 7.325], [9.86, 2.711, 10.495], [8.584, 0.428, 7.576], [2.667, 1.189, 10.51], [3.972, 3.964, 10.313], [6.913, 5.545, 16.012], [6.418, 3.913, 7.148], [10.377, 4.962, 6.615], [2.784, 7.264, 5.724], [4.482, 7.617, 10.701], [0.193, 9.352, 11.627], [7.794, 4.177, 11.394], [5.783, 5.572, 12.55], [0.256, 6.779, 8.946], [6.509, 2.701, 15.009], [7.098, 7.616, 13.452], [2.973, 2.084, 7.027], [9.633, 7.718, 9.675], [0.846, 8.879, 5.381], [0.416, 3.864, 14.554], [8.918, 4.305, 6.37], [6.374, 4.134, 12.18], [2.965, -0.252, 24.35], [9.585, 6.746, 22.887], [5.451, 1.496, 22.587], [3.151, 4.975, 20.17], [5.449, 4.995, 22.594], [5.349, 5.048, 19.677], [3.874, 3.198, 20.798], [6.653, 7.082, 20.202], [1.083, 7.993, 19.422], [0.79, 8.781, 16.604], [0.2, 8.494, 22.594], [8.947, 5.158, 19.124], [0.197, 4.996, 22.6], [8.074, 8.511, 20.27], [9.579, 2.948, 20.821], [1.672, 1.497, 23.979], [4.192, 8.982, 12.031], [8.213, 3.245, 24.355], [8.174, 1.501, 22.391], [6.835, -0.264, 20.457], [9.434, -0.315, 20.374], [2.927, 1.503, 22.395], [8.924, -0.131, 17.491], [9.584, 3.246, 22.884], [2.274, 2.114, 17.46], [5.652, 5.997, 15.077], [-0.134, 3.698, 19.13], [8.005, 1.587, 20.218], [5.45, 8.495, 22.591], [9.181, 8.052, 18.457], [3.793, 6.822, 20.726], [2.925, 8.494, 22.398], [2.963, 3.245, 24.353], [8.171, 4.995, 22.398], [1.671, 4.994, 23.983], [2.783, 8.609, 20.266], [1.32, 9.603, 13.918], [0.193, 9.714, 18.645], [1.671, 8.494, 23.982], [5.196, 6.785, 18.701], [8.214, -0.252, 24.345], [8.212, 6.746, 24.357], [6.92, 8.494, 23.979], [9.416, 6.995, 20.786], [9.588, -0.254, 22.878], [5.772, 3.244, 24.404], [2.922, 4.995, 22.397], [6.922, 1.497, 23.975], [2.962, 6.745, 24.352], [4.338, -0.254, 22.88], [5.774, -0.252, 24.405], [0.522, 3.244, 24.411], [7.312, 5.038, 20.356], [6.92, 4.994, 23.982], [6.628, 8.841, 18.058], [2.966, 1.425, 20.349], [0.525, -0.253, 24.405], [0.522, 6.748, 24.414], [5.772, 6.746, 24.407], [6.926, 3.898, 16.02], [6.911, 3.136, 20.552], [1.677, -0.154, 19.976], [4.334, 3.245, 22.879], [8.174, 8.492, 22.396], [2.139, 1.612, 15.289], [0.581, 6.186, 17.519], [0.2, 1.498, 22.591], [4.335, 6.744, 22.881], [1.102, 0.52, 17.33], [5.455, -0.22, 18.981], [1.642, 2.53, 19.408], [0.933, 3.646, 17.355], [1.142, 0.118, 12.406], [0.601, 2.168, 14.363], [9.026, 2.301, 18.441], [4.174, -0.262, 20.754], [4.113, 8.611, 18.75], [3.275, 3.655, 16.566], [8.636, 7.44, 14.232], [0.694, 7.117, 16.065], [7.559, 1.492, 15.582], [1.268, 5.564, 12.71], [0.66, 8.08, 13.058], [8.495, 0.172, 14.705], [2.073, 5.06, 17.079], [8.07, 1.394, 17.325], [-0.066, 7.364, 14.526], [-0.123, 6.588, 19.205], [8.275, 6.208, 15.482], [8.155, 8.811, 17.149], [6.7, 1.247, 18.381], [10.104, 0.829, 15.076], [3.502, 2.849, 15.016], [6.554, 6.102, 17.472], [0.756, 1.709, 12.752], [8.353, 8.999, 15.36], [3.848, 1.17, 18.511], [3.306, 5.751, 18.238], [1.11, 5.22, 19.883], [0.981, 10.27, 15.634], [2.984, 3.96, 13.82], [5.04, 2.088, 15.093]]}, "run_times": ["melt and quench of 2 cells with the learned potential PET-MAD, 64 runs (174 atoms): 3,056 to 6,190 s each on 4 vCPUs (AMD EPYC).", "r²SCAN relaxation, 128 runs (174 atoms): 103 to 1,002 s each on 16 vCPUs (AMD EPYC, Intel Xeon).", "HSE06 single point, 4 runs (174 atoms): 357 to 930 s each on 16 vCPUs (AMD EPYC, Intel Xeon)."]}